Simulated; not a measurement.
{"material": "Zn on AlSb(110)", "family": "semiconductors under one contact", "design": {"semiconductor": "AlSb", "face": "(110)", "contact": "Zn"}, "name": "Zn on AlSb(110)", "semiconductor": "AlSb", "semiconductor_face": "(110)", "contact": "Zn", "contact_structure": "hcp", "contact_space_group": "P6_3/mmc", "spin": "none, so any magnetic order is left out", "terminating_element": null, "segregated_element": null, "method": "Periodic cells of alternating semiconductor and contact, each with two interfaces and its own orientation of the contact, which takes the strain. The learned potential PET-MAD chose each cell's endings and arrangement. Our DFT code then relaxed all but the semiconductor's middle in r²SCAN (PAW, 480 eV). A barrier joins r²SCAN's Fermi level to the bulk's HSE06 band edges through the electrostatic potential in that middle, with spin–orbit coupling in the valence edge. It and the interface energy are means of the cell's two interfaces. The interface energy is against the bulk semiconductor and the strained contact, whose strain energy is the learned potential's, at the chemical potentials given, which are in the middle of any range that is left free, and against the pure element for any added atoms. That with no reservoir has each cell at the potentials that favour it least, of those that the two crystals allow. A relaxation has settled once its forces are under 0.12 eV/Å and the next step promises under 0.03 eV, or once they are under 0.35 eV/Å and two steps have gained under 0.03 eV.", "check_against_measurements": {"summary": "The calculated electron barriers were compared with 84 published values, for cleanly laid metals and a few silicides on 16 semiconductors, and their difference between two semiconductors under one contact was 0.42 eV off (root mean square), or 0.38 eV without two partly finished cases. Diamond, SiC, GaN and ZnO were then set aside, as their barriers had been 0.6 to 1.2 eV off in separate checks of changing the contact, and on the other eleven it was 0.30 eV off, against 0.58 eV for predicting none, with barriers that were 0.16 eV too low on average, and nearly 0.4 eV on ZnS, ZnTe and CdTe. The difference between two contacts on one III–V crystal was worse than predicting none, and so was that between two nitrides or other such compounds on Si or Ge. On Ge, counting a later comparison, six of the seven contacts that were calculated under 0.35 eV measure 0.49 to 0.60. The ordered alloys, InAs, GaSb, AlSb, AlP, BP, BAs, BeTe, CdSe, the polar faces of CdS, compound contacts on any of these but Si and Ge, hole barriers, interface energies and the effect of changing the face are unchecked.", "properties": {"electron barrier": {"bar": "missed, with an error in a change of 0.42 eV, against a bar of 0.40 and 1.50 for predicting no change, once two partly finished cases are counted", "least_change_taken_as_resolved": "0.45 eV"}}, "failed": {"a barrier's change between two contacts on one III–V crystal": "an error in a change of 0.22 eV, against a bar of 0.40 and 0.17 for predicting no change", "a barrier's change between two nitrides or other such compounds on Si or Ge": "an error in a change of 0.36 eV, against a bar of 0.40 and 0.26 for predicting no change"}}, "notes": ["every interface is clean and at 0 K; the search lets the outer 3 to 4 Å of each crystal mix, which for a reactive metal can take up most or all of the contact, as that may be only 11 Å thick", "the search is short and can miss the lowest arrangement, and the barriers have no image lowering or band bending", "the k-mesh is shifted to leave out the zone's centre, so states at a band's very edge aren't sampled; a negative barrier means that the Fermi level lies in the band, and its size is rough", "VASP supplied the band edges' small steps from the k-mesh to the true extrema, and the spin–orbit shift"], "caution": "Some of these results are doubtful; see the notes after them.", "electron_barrier_eV": 0.98, "hole_barrier_eV": 0.59, "hse06_band_gap_eV": 1.57, "interface_energy_J_per_m2": 0.72, "interface_energy_with_no_reservoir_J_per_m2": 0.74, "values_are": "means over the cells", "cells_without_a_result": 0, "barrier_standard_error_eV": 0.08, "barrier_standard_error_is": "from the 0.14 eV by which such a contact's cells usually scatter", "chemical_potentials_against_the_elements_eV": {"Al": -0.27, "Sb": -0.27, "Zn": 0.0}, "cells": [{"contact_face": "(0001)", "contact_strains_percent": [-4.0, -5.9], "area_angstrom2": 108.0, "formula": "Al56Sb56Zn120", "electron_barrier_eV": 0.99, "hole_barrier_eV": 0.58, "interface_energy_J_per_m2": 0.56, "k_mesh": [4, 2, 1], "largest_force_eV_per_angstrom": 0.045, "relaxation_settled": true, "thickest_mixed_layer_angstrom": 0.0, "contact_atoms": 120, "contact_atoms_over_3.6_angstrom_from_the_semiconductors": 80, "structure_from_the_learned_potential": {"lattice_angstrom": [[8.74, 0.0, 0.0], [0.0, 12.361, 0.0], [3.039, 0.925, 47.12]], "species": ["Zn", "Zn", "Zn", "Zn", "Zn", "Zn", "Zn", "Zn", "Zn", "Zn", "Zn", "Zn", "Zn", "Zn", "Zn", "Zn", "Zn", "Zn", "Zn", "Zn", "Zn", "Zn", "Zn", "Zn", "Zn", "Zn", "Zn", "Zn", "Zn", "Zn", "Zn", "Zn", "Zn", "Zn", "Zn", "Zn", "Zn", "Zn", "Zn", "Zn", "Al", "Al", "Al", "Al", "Sb", "Sb", "Sb", "Sb", "Sb", "Sb", "Sb", "Sb", "Al", "Al", "Al", "Al", "Al", "Al", "Al", "Al", "Sb", "Sb", "Sb", "Sb", "Sb", "Sb", "Sb", "Sb", "Al", "Al", "Al", "Al", "Al", "Al", "Al", "Al", "Sb", "Sb", "Sb", "Sb", "Al", "Al", "Al", "Al", "Sb", "Sb", "Sb", "Sb", "Al", "Al", "Al", "Al", "Sb", "Sb", "Sb", "Sb", "Al", "Al", "Al", "Al", "Sb", "Sb", "Sb", "Sb", "Al", "Al", "Al", "Al", "Sb", "Sb", "Sb", "Sb", "Al", "Al", "Al", "Al", "Sb", "Sb", "Sb", "Sb", "Al", "Al", "Al", "Al", "Sb", "Sb", "Sb", "Sb", "Sb", "Sb", "Sb", "Sb", "Al", "Al", "Al", "Al", "Al", "Al", "Al", "Al", "Sb", "Sb", "Sb", "Sb", "Sb", "Sb", "Sb", "Sb", "Al", "Al", "Al", "Al", "Zn", "Zn", "Zn", "Zn", "Zn", "Zn", "Zn", "Zn", "Zn", "Zn", "Zn", "Zn", "Zn", "Zn", "Zn", "Zn", "Zn", "Zn", "Zn", "Zn", "Zn", "Zn", "Zn", "Zn", "Zn", "Zn", "Zn", "Zn", "Zn", "Zn", "Zn", "Zn", "Zn", "Zn", "Zn", "Zn", "Zn", "Zn", "Zn", "Zn", "Zn", "Zn", "Zn", "Zn", "Zn", "Zn", "Zn", "Zn", "Zn", "Zn", "Zn", "Zn", "Zn", "Zn", "Zn", "Zn", "Zn", "Zn", "Zn", "Zn", "Zn", "Zn", "Zn", "Zn", "Zn", "Zn", "Zn", "Zn", "Zn", "Zn", "Zn", "Zn", "Zn", "Zn", "Zn", "Zn", "Zn", "Zn", "Zn", "Zn"], "cartesian_positions_angstrom": [[2.153, 10.68, -19.936], [6.523, 10.68, -19.936], [6.532, 5.733, -19.867], [2.162, 5.733, -19.867], [8.743, 9.316, -19.938], [4.373, 9.316, -19.938], [4.357, 1.903, -19.885], [8.727, 1.903, -19.886], [0.003, 4.432, -19.264], [4.373, 4.432, -19.264], [6.542, 3.199, -19.28], [2.172, 3.199, -19.28], [6.539, 8.195, -19.165], [2.169, 8.195, -19.165], [8.728, 11.802, -19.101], [2.158, 0.733, -18.918], [4.358, 11.802, -19.101], [6.528, 0.733, -18.919], [8.75, 6.917, -18.798], [4.38, 6.917, -18.799], [7.616, 9.986, -17.481], [3.246, 9.986, -17.48], [7.515, 5.172, -17.104], [3.145, 5.172, -17.103], [1.054, 3.822, -16.77], [5.424, 3.821, -16.77], [3.291, 2.499, -16.94], [7.661, 2.499, -16.939], [1.02, 8.727, -16.799], [5.39, 8.728, -16.8], [5.483, 11.228, -16.774], [1.113, 11.228, -16.775], [3.187, 7.604, -16.362], [7.557, 7.604, -16.362], [1.122, 1.35, -16.232], [5.492, 1.349, -16.233], [3.306, 0.013, -16.309], [7.677, 0.013, -16.309], [5.393, 6.299, -16.07], [1.023, 6.299, -16.069], [2.207, 3.062, -14.309], [6.577, 3.062, -14.309], [2.184, 9.162, -14.336], [6.555, 9.161, -14.336], [4.408, 4.671, -14.092], [0.038, 4.671, -14.091], [8.698, 10.807, -14.156], [4.328, 10.807, -14.156], [6.582, 1.535, -12.081], [2.212, 1.535, -12.08], [2.17, 7.742, -12.038], [6.541, 7.742, -12.039], [0.023, 0.004, -11.996], [4.393, 0.004, -11.997], [4.36, 6.225, -11.929], [8.73, 6.225, -11.928], [2.184, 3.08, -9.867], [6.554, 3.08, -9.868], [6.565, 9.286, -9.844], [2.193, 9.286, -9.844], [4.383, 10.826, -9.816], [0.012, 10.826, -9.818], [4.368, 4.621, -9.808], [8.739, 4.621, -9.807], [6.559, 7.733, -7.66], [2.19, 7.733, -7.66], [2.186, 1.552, -7.662], [6.557, 1.552, -7.662], [4.372, 6.185, -7.635], [8.742, 6.186, -7.636], [4.37, 12.371, -7.635], [8.74, 12.369, -7.636], [2.185, 3.09, -5.463], [2.185, 9.27, -5.463], [6.555, 3.09, -5.463], [6.555, 9.27, -5.463], [0.0, 10.816, -5.463], [0.0, 4.635, -5.463], [4.37, 10.816, -5.463], [4.37, 4.635, -5.463], [4.37, 6.18, -3.278], [4.37, 0.0, -3.278], [0.0, 6.18, -3.278], [0.0, 0.0, -3.278], [2.185, 1.545, -3.278], [2.185, 7.725, -3.278], [6.555, 1.545, -3.278], [6.555, 7.725, -3.278], [6.555, 9.27, -1.092], [6.555, 3.09, -1.092], [2.185, 9.27, -1.092], [2.185, 3.09, -1.092], [4.37, 4.635, -1.092], [4.37, 10.816, -1.092], [0.0, 4.635, -1.092], [0.0, 10.816, -1.092], [0.0, 0.0, 1.092], [0.0, 6.18, 1.092], [4.37, 0.0, 1.092], [4.37, 6.18, 1.092], [6.555, 7.725, 1.092], [6.555, 1.545, 1.092], [2.185, 7.725, 1.092], [2.185, 1.545, 1.092], [2.185, 3.09, 3.278], [2.185, 9.27, 3.278], [6.555, 3.09, 3.278], [6.555, 9.27, 3.278], [0.0, 10.816, 3.278], [0.0, 4.635, 3.278], [4.37, 10.816, 3.278], [4.37, 4.635, 3.278], [4.37, 6.18, 5.463], [4.37, 0.0, 5.463], [0.0, 6.18, 5.463], [0.0, 0.0, 5.463], [2.185, 1.545, 5.463], [2.185, 7.725, 5.463], [6.555, 1.545, 5.463], [6.555, 7.725, 5.463], [2.182, 9.281, 7.632], [6.552, 9.281, 7.632], [6.554, 3.096, 7.635], [2.185, 3.095, 7.636], [4.372, 4.644, 7.663], [0.002, 4.644, 7.663], [4.368, 10.821, 7.661], [-0.002, 10.821, 7.661], [6.547, 1.521, 9.801], [2.176, 1.521, 9.801], [6.564, 7.742, 9.816], [2.194, 7.742, 9.817], [4.375, 6.199, 9.849], [0.006, 6.199, 9.849], [4.361, 12.342, 9.869], [-0.008, 12.341, 9.869], [2.17, 3.121, 11.924], [6.54, 3.121, 11.924], [6.571, 9.282, 11.996], [2.201, 9.282, 11.996], [4.349, 4.637, 12.03], [8.719, 4.638, 12.031], [4.391, 10.817, 12.1], [0.02, 10.817, 12.101], [6.48, 7.67, 14.118], [2.11, 7.67, 14.118], [6.597, 1.619, 14.114], [2.227, 1.62, 14.114], [4.339, 6.027, 14.35], [-0.031, 6.027, 14.35], [0.022, 12.382, 14.302], [4.392, 12.382, 14.302], [7.493, 3.165, 16.183], [3.122, 3.165, 16.183], [3.24, 10.63, 16.207], [5.298, 4.459, 16.403], [5.433, 9.284, 16.253], [1.063, 9.284, 16.253], [7.61, 10.63, 16.208], [0.928, 4.459, 16.404], [7.612, 8.122, 16.658], [3.242, 8.123, 16.658], [3.133, 5.614, 16.808], [7.504, 5.614, 16.808], [1.039, 11.782, 16.83], [5.409, 11.782, 16.83], [7.547, 0.73, 16.845], [3.177, 0.73, 16.845], [5.288, 2.054, 17.339], [0.918, 2.054, 17.34], [5.348, 6.916, 17.433], [0.978, 6.916, 17.434], [6.55, 3.786, 18.919], [2.18, 3.786, 18.92], [6.518, 8.72, 19.004], [2.147, 8.72, 19.004], [4.325, 10.018, 18.875], [8.695, 10.018, 18.875], [8.704, 5.113, 19.147], [4.334, 5.113, 19.147], [-0.028, 0.178, 19.226], [4.342, 0.178, 19.226], [6.542, 1.373, 19.781], [2.172, 1.373, 19.783], [2.172, 11.193, 19.568], [6.542, 11.193, 19.568], [4.337, 2.685, 20.003], [-0.033, 2.685, 20.003], [6.529, 6.275, 19.783], [2.158, 6.275, 19.783], [4.318, 7.643, 19.986], [8.688, 7.643, 19.987], [5.528, 2.214, 22.47], [1.158, 2.214, 22.47], [7.71, 3.504, 22.489], [5.495, 4.638, 21.591], [3.34, 3.504, 22.488], [1.125, 4.638, 21.591], [7.683, 5.924, 22.189], [5.504, 7.157, 22.427], [3.313, 5.924, 22.189], [1.134, 7.157, 22.427], [7.674, 8.421, 22.408], [5.509, 9.58, 21.53], [3.304, 8.421, 22.409], [1.139, 9.58, 21.53], [7.711, 10.852, 22.412], [5.505, -0.265, 21.822], [3.341, 10.851, 22.412], [1.135, -0.265, 21.823], [7.699, 0.969, 22.291], [3.329, 0.969, 22.294], [6.286, 1.006, 25.536], [1.916, 1.006, 25.536], [8.435, 2.225, 24.746], [6.236, 3.475, 24.78], [4.065, 2.225, 24.746], [1.865, 3.475, 24.779], [8.445, 4.713, 25.405], [6.279, 5.952, 24.796], [4.075, 4.713, 25.405], [1.908, 5.952, 24.796], [8.467, 7.159, 24.673], [6.304, 8.403, 25.558], [4.097, 7.158, 24.673], [1.934, 8.403, 25.558], [8.485, 9.612, 24.722], [6.29, 10.858, 24.696], [4.115, 9.612, 24.723], [1.92, 10.858, 24.696], [8.494, -0.227, 24.694], [4.124, -0.227, 24.695]]}, "structure_relaxed_in_r2scan": {"lattice_angstrom": [[8.74, 0.0, 0.0], [0.0, 12.361, 0.0], [3.064, 0.958, 47.161]], "species": ["Zn", "Zn", "Zn", "Zn", "Zn", "Zn", "Zn", "Zn", "Zn", "Zn", "Zn", "Zn", "Zn", "Zn", "Zn", "Zn", "Zn", "Zn", "Zn", "Zn", "Zn", "Zn", "Zn", "Zn", "Zn", "Zn", "Zn", "Zn", "Zn", "Zn", "Zn", "Zn", "Zn", "Zn", "Zn", "Zn", "Zn", "Zn", "Zn", "Zn", "Al", "Al", "Al", "Al", "Sb", "Sb", "Sb", "Sb", "Sb", "Sb", "Sb", "Sb", "Al", "Al", "Al", "Al", "Al", "Al", "Al", "Al", "Sb", "Sb", "Sb", "Sb", "Sb", "Sb", "Sb", "Sb", "Al", "Al", "Al", "Al", "Al", "Al", "Al", "Al", "Sb", "Sb", "Sb", "Sb", "Al", "Al", "Al", "Al", "Sb", "Sb", "Sb", "Sb", "Al", "Al", "Al", "Al", "Sb", "Sb", "Sb", "Sb", "Al", "Al", "Al", "Al", "Sb", "Sb", "Sb", "Sb", "Al", "Al", "Al", "Al", "Sb", "Sb", "Sb", "Sb", "Al", "Al", "Al", "Al", "Sb", "Sb", "Sb", "Sb", "Al", "Al", "Al", "Al", "Sb", "Sb", "Sb", "Sb", "Sb", "Sb", "Sb", "Sb", "Al", "Al", "Al", "Al", "Al", "Al", "Al", "Al", "Sb", "Sb", "Sb", "Sb", "Sb", "Sb", "Sb", "Sb", "Al", "Al", "Al", "Al", "Zn", "Zn", "Zn", "Zn", "Zn", "Zn", "Zn", "Zn", "Zn", "Zn", "Zn", "Zn", "Zn", "Zn", "Zn", "Zn", "Zn", "Zn", "Zn", "Zn", "Zn", "Zn", "Zn", "Zn", "Zn", "Zn", "Zn", "Zn", "Zn", "Zn", "Zn", "Zn", "Zn", "Zn", "Zn", "Zn", "Zn", "Zn", "Zn", "Zn", "Zn", "Zn", "Zn", "Zn", "Zn", "Zn", "Zn", "Zn", "Zn", "Zn", "Zn", "Zn", "Zn", "Zn", "Zn", "Zn", "Zn", "Zn", "Zn", "Zn", "Zn", "Zn", "Zn", "Zn", "Zn", "Zn", "Zn", "Zn", "Zn", "Zn", "Zn", "Zn", "Zn", "Zn", "Zn", "Zn", "Zn", "Zn", "Zn", "Zn"], "cartesian_positions_angstrom": [[2.137, 10.695, -19.925], [6.507, 10.695, -19.925], [6.51, 5.739, -19.919], [2.14, 5.739, -19.919], [8.747, 9.291, -19.978], [4.377, 9.291, -19.978], [4.35, 1.889, -19.955], [8.72, 1.889, -19.955], [-0.016, 4.446, -19.317], [4.354, 4.446, -19.317], [6.541, 3.203, -19.288], [2.171, 3.203, -19.288], [6.561, 8.198, -19.163], [2.191, 8.198, -19.163], [8.715, 11.792, -19.084], [2.138, 0.74, -18.886], [4.345, 11.792, -19.084], [6.508, 0.74, -18.886], [8.78, 6.914, -18.757], [4.41, 6.914, -18.757], [7.628, 9.977, -17.479], [3.258, 9.977, -17.479], [7.51, 5.165, -17.093], [3.14, 5.165, -17.093], [1.054, 3.811, -16.835], [5.424, 3.811, -16.835], [3.299, 2.492, -16.946], [7.669, 2.492, -16.946], [1.026, 8.716, -16.841], [5.396, 8.716, -16.842], [5.489, 11.221, -16.771], [1.119, 11.221, -16.772], [3.181, 7.598, -16.342], [7.551, 7.598, -16.342], [1.132, 1.351, -16.217], [5.502, 1.35, -16.217], [3.314, 0.009, -16.333], [7.684, 0.009, -16.333], [5.377, 6.283, -16.053], [1.007, 6.283, -16.052], [2.202, 3.073, -14.31], [6.573, 3.073, -14.31], [2.185, 9.153, -14.339], [6.555, 9.153, -14.339], [4.409, 4.658, -14.066], [0.039, 4.658, -14.066], [8.7, 10.779, -14.136], [4.33, 10.779, -14.136], [6.591, 1.549, -12.075], [2.221, 1.549, -12.075], [2.168, 7.759, -12.026], [6.538, 7.759, -12.026], [0.037, 0.013, -11.997], [4.407, 0.013, -11.997], [4.36, 6.239, -11.916], [8.731, 6.239, -11.916], [2.185, 3.084, -9.864], [6.555, 3.084, -9.864], [6.56, 9.295, -9.836], [2.19, 9.295, -9.836], [4.377, 10.833, -9.815], [0.007, 10.833, -9.815], [4.367, 4.625, -9.802], [8.738, 4.625, -9.802], [6.559, 7.733, -7.656], [2.189, 7.733, -7.656], [2.185, 1.554, -7.659], [6.555, 1.554, -7.659], [4.373, 6.188, -7.634], [8.743, 6.188, -7.634], [4.371, 12.373, -7.635], [8.741, 12.373, -7.635], [2.185, 3.09, -5.463], [2.185, 9.27, -5.463], [6.555, 3.09, -5.463], [6.555, 9.27, -5.463], [0.0, 10.816, -5.463], [0.0, 4.635, -5.463], [4.37, 10.816, -5.463], [4.37, 4.635, -5.463], [4.37, 6.18, -3.278], [4.37, 0.0, -3.278], [0.0, 6.18, -3.278], [0.0, 0.0, -3.278], [2.185, 1.545, -3.278], [2.185, 7.725, -3.278], [6.555, 1.545, -3.278], [6.555, 7.725, -3.278], [6.555, 9.27, -1.092], [6.555, 3.09, -1.092], [2.185, 9.27, -1.092], [2.185, 3.09, -1.092], [4.37, 4.635, -1.092], [4.37, 10.816, -1.092], [0.0, 4.635, -1.092], [0.0, 10.816, -1.092], [0.0, 0.0, 1.092], [0.0, 6.18, 1.092], [4.37, 0.0, 1.092], [4.37, 6.18, 1.092], [6.555, 7.725, 1.092], [6.555, 1.545, 1.092], [2.185, 7.725, 1.092], [2.185, 1.545, 1.092], [2.185, 3.09, 3.278], [2.185, 9.27, 3.278], [6.555, 3.09, 3.278], [6.555, 9.27, 3.278], [0.0, 10.816, 3.278], [0.0, 4.635, 3.278], [4.37, 10.816, 3.278], [4.37, 4.635, 3.278], [4.37, 6.18, 5.463], [4.37, 0.0, 5.463], [0.0, 6.18, 5.463], [0.0, 0.0, 5.463], [2.185, 1.545, 5.463], [2.185, 7.725, 5.463], [6.555, 1.545, 5.463], [6.555, 7.725, 5.463], [2.183, 9.283, 7.632], [6.554, 9.283, 7.632], [6.556, 3.098, 7.634], [2.185, 3.098, 7.634], [4.371, 4.646, 7.658], [0.001, 4.646, 7.658], [4.368, 10.821, 7.658], [-0.002, 10.821, 7.658], [6.543, 1.519, 9.786], [2.172, 1.519, 9.786], [6.56, 7.752, 9.814], [2.19, 7.752, 9.814], [4.373, 6.211, 9.839], [0.003, 6.211, 9.839], [4.36, 12.344, 9.87], [-0.011, 12.344, 9.87], [2.174, 3.13, 11.894], [6.544, 3.13, 11.894], [6.584, 9.288, 12.001], [2.214, 9.288, 12.001], [4.35, 4.646, 12.004], [8.72, 4.646, 12.004], [4.398, 10.831, 12.105], [0.028, 10.831, 12.105], [6.476, 7.63, 14.083], [2.106, 7.63, 14.083], [6.598, 1.632, 14.086], [2.228, 1.632, 14.086], [4.336, 6.017, 14.328], [-0.034, 6.017, 14.328], [0.022, 12.417, 14.308], [4.393, 12.417, 14.308], [7.456, 3.134, 16.182], [3.086, 3.134, 16.182], [3.237, 10.625, 16.213], [5.286, 4.452, 16.375], [5.435, 9.259, 16.267], [1.065, 9.259, 16.267], [7.607, 10.625, 16.213], [0.916, 4.452, 16.375], [7.605, 8.11, 16.656], [3.235, 8.11, 16.656], [3.122, 5.601, 16.813], [7.492, 5.601, 16.813], [1.03, 11.771, 16.829], [5.4, 11.771, 16.829], [7.515, 0.719, 16.962], [3.144, 0.719, 16.962], [5.258, 2.05, 17.376], [0.888, 2.05, 17.377], [5.346, 6.896, 17.437], [0.976, 6.896, 17.437], [6.571, 3.767, 18.893], [2.201, 3.766, 18.893], [6.507, 8.7, 18.984], [2.137, 8.7, 18.984], [4.314, 10.005, 18.798], [8.684, 10.005, 18.798], [8.716, 5.119, 19.12], [4.346, 5.119, 19.12], [-0.001, 0.18, 19.273], [4.368, 0.18, 19.272], [6.559, 1.391, 19.86], [2.189, 1.391, 19.861], [2.178, 11.18, 19.589], [6.548, 11.18, 19.589], [4.347, 2.712, 20.046], [-0.024, 2.712, 20.046], [6.525, 6.26, 19.79], [2.155, 6.26, 19.79], [4.303, 7.655, 19.993], [8.673, 7.655, 19.993], [5.53, 2.213, 22.48], [1.16, 2.213, 22.48], [7.702, 3.492, 22.477], [5.48, 4.641, 21.582], [3.332, 3.492, 22.476], [1.11, 4.641, 21.582], [7.684, 5.911, 22.189], [5.508, 7.137, 22.393], [3.314, 5.911, 22.19], [1.138, 7.137, 22.393], [7.688, 8.414, 22.431], [5.51, 9.559, 21.494], [3.318, 8.414, 22.431], [1.14, 9.559, 21.494], [7.69, 10.84, 22.39], [5.506, -0.273, 21.835], [3.32, 10.84, 22.39], [1.136, -0.273, 21.836], [7.706, 0.96, 22.346], [3.336, 0.96, 22.348], [6.308, 1.008, 25.581], [1.937, 1.008, 25.581], [8.459, 2.233, 24.768], [6.25, 3.482, 24.756], [4.089, 2.233, 24.768], [1.88, 3.482, 24.756], [8.464, 4.72, 25.367], [6.295, 5.972, 24.836], [4.093, 4.72, 25.367], [1.925, 5.972, 24.836], [8.474, 7.174, 24.688], [6.303, 8.44, 25.588], [4.104, 7.174, 24.688], [1.933, 8.44, 25.588], [8.483, 9.622, 24.682], [6.292, 10.891, 24.777], [4.113, 9.622, 24.682], [1.922, 10.891, 24.777], [8.496, -0.215, 24.7], [4.126, -0.215, 24.702]]}}, {"contact_face": "(10-10)", "contact_strains_percent": [-0.6, -4.0], "area_angstrom2": 108.0, "formula": "Al47Sb48Zn108", "electron_barrier_eV": 0.96, "hole_barrier_eV": 0.61, "interface_energy_J_per_m2": 0.8, "k_mesh": [4, 2, 1], "largest_force_eV_per_angstrom": 0.085, "relaxation_settled": true, "thickest_mixed_layer_angstrom": 0.2, "contact_atoms": 108, "contact_atoms_over_3.6_angstrom_from_the_semiconductors": 78, "structure_from_the_learned_potential": {"lattice_angstrom": [[4.37, 6.18, 0.0], [-13.11, 6.18, 0.0], [-2.967, 3.296, 40.992]], "species": ["Zn", "Zn", "Zn", "Zn", "Zn", "Zn", "Zn", "Zn", "Zn", "Zn", "Zn", "Zn", "Zn", "Zn", "Zn", "Zn", "Zn", "Zn", "Zn", "Zn", "Zn", "Zn", "Zn", "Zn", "Zn", "Zn", "Zn", "Zn", "Zn", "Zn", "Zn", "Zn", "Zn", "Zn", "Zn", "Sb", "Al", "Zn", "Al", "Al", "Sb", "Sb", "Sb", "Sb", "Sb", "Sb", "Al", "Sb", "Al", "Al", "Al", "Al", "Al", "Al", "Sb", "Al", "Sb", "Sb", "Sb", "Al", "Al", "Al", "Al", "Sb", "Sb", "Sb", "Sb", "Al", "Al", "Al", "Al", "Sb", "Sb", "Sb", "Sb", "Al", "Al", "Al", "Al", "Sb", "Sb", "Sb", "Sb", "Al", "Al", "Al", "Al", "Sb", "Sb", "Sb", "Sb", "Al", "Al", "Al", "Al", "Sb", "Sb", "Sb", "Sb", "Al", "Al", "Al", "Al", "Sb", "Sb", "Sb", "Sb", "Sb", "Sb", "Sb", "Sb", "Al", "Al", "Al", "Al", "Al", "Al", "Al", "Al", "Sb", "Sb", "Sb", "Sb", "Sb", "Sb", "Sb", "Sb", "Al", "Al", "Al", "Al", "Zn", "Zn", "Zn", "Zn", "Zn", "Zn", "Zn", "Zn", "Zn", "Zn", "Zn", "Zn", "Zn", "Zn", "Zn", "Zn", "Zn", "Zn", "Zn", "Zn", "Zn", "Zn", "Zn", "Zn", "Zn", "Zn", "Zn", "Zn", "Zn", "Zn", "Zn", "Zn", "Zn", "Zn", "Zn", "Zn", "Zn", "Zn", "Zn", "Zn", "Zn", "Zn", "Zn", "Zn", "Zn", "Zn", "Zn", "Zn", "Zn", "Zn", "Zn", "Zn", "Zn", "Zn", "Zn", "Zn", "Zn", "Zn", "Zn", "Zn", "Zn", "Zn", "Zn", "Zn", "Zn", "Zn", "Zn", "Zn", "Zn", "Zn", "Zn", "Zn"], "cartesian_positions_angstrom": [[-8.521, 4.404, -17.07], [-9.24, 11.074, -16.989], [-6.243, 5.757, -17.364], [-5.728, 8.329, -17.016], [-1.128, 5.208, -17.234], [0.304, 7.33, -16.842], [-3.717, 5.486, -16.967], [-10.779, 8.929, -16.976], [-2.647, 3.291, -16.432], [-5.113, 3.39, -17.318], [1.439, 5.036, -16.18], [-2.278, 7.602, -16.806], [-9.693, 6.705, -16.408], [-1.576, 0.993, -16.138], [-12.173, 6.92, -16.101], [-6.718, 10.794, -16.471], [-8.294, 8.791, -16.24], [-0.099, 3.087, -16.025], [-5.325, 6.601, -15.063], [-6.743, 4.497, -15.15], [-0.438, 5.998, -14.631], [-3.948, 8.726, -15.105], [-7.829, 6.822, -14.638], [-2.907, 6.288, -14.423], [-3.375, 1.918, -14.331], [3.077, 5.473, -14.173], [-1.511, 8.482, -14.279], [-7.464, 11.326, -13.993], [-0.054, 1.66, -13.862], [-9.294, 4.834, -14.406], [-1.73, 3.88, -13.878], [-9.201, 9.255, -13.81], [-4.356, 4.289, -14.152], [-6.403, 8.972, -14.299], [0.985, 4.044, -13.692], [-10.919, 7.975, -12.098], [-4.385, 6.111, -12.122], [-8.701, 12.281, -11.938], [-8.903, 6.119, -12.198], [0.093, 6.076, -12.04], [-2.109, 1.601, -11.914], [-2.145, 7.604, -11.849], [-6.62, 7.64, -11.979], [-8.7, 10.817, -9.814], [-4.395, 4.61, -9.886], [-8.797, 4.631, -9.936], [-10.891, 9.3, -9.763], [0.057, 4.646, -9.776], [-6.597, 3.113, -9.817], [-2.159, 3.169, -9.745], [-6.576, 9.234, -9.812], [-8.725, 12.363, -7.636], [-4.375, 6.156, -7.672], [-8.74, 6.14, -7.688], [-10.901, 7.702, -7.636], [-0.01, 6.215, -7.62], [-2.21, 7.735, -7.645], [-2.174, 1.543, -7.632], [-6.556, 7.693, -7.64], [-6.555, 9.27, -5.463], [-6.555, 3.09, -5.463], [-10.925, 9.27, -5.463], [-2.185, 3.09, -5.463], [-8.74, 4.635, -5.463], [-4.37, 4.635, -5.463], [-8.74, 10.816, -5.463], [0.0, 4.635, -5.463], [-8.74, 6.18, -3.278], [-4.37, 6.18, -3.278], [0.0, 0.0, -3.278], [0.0, 6.18, -3.278], [-6.555, 7.725, -3.278], [-2.185, 7.725, -3.278], [-10.925, 7.725, -3.278], [-2.185, 1.545, -3.278], [-6.555, 9.27, -1.092], [-6.555, 3.09, -1.092], [-10.925, 9.27, -1.092], [-2.185, 3.09, -1.092], [-8.74, 4.635, -1.092], [-4.37, 4.635, -1.092], [-8.74, 10.816, -1.092], [0.0, 4.635, -1.092], [-8.74, 6.18, 1.092], [-4.37, 6.18, 1.092], [0.0, 0.0, 1.092], [0.0, 6.18, 1.092], [-6.555, 7.725, 1.092], [-2.185, 7.725, 1.092], [-10.925, 7.725, 1.092], [-2.185, 1.545, 1.092], [-6.555, 9.27, 3.278], [-6.555, 3.09, 3.278], [2.185, 3.09, 3.278], [-2.185, 3.09, 3.278], [-8.74, 4.635, 3.278], [-4.37, 4.635, 3.278], [-8.74, 10.816, 3.278], [0.0, 4.635, 3.278], [-8.74, 6.18, 5.463], [-4.37, 6.18, 5.463], [0.0, 0.0, 5.463], [0.0, 6.18, 5.463], [-6.555, 7.725, 5.463], [-2.185, 7.725, 5.463], [-10.925, 7.725, 5.463], [-2.185, 1.545, 5.463], [-8.716, 4.627, 7.624], [-4.35, 4.582, 7.593], [-0.013, 4.608, 7.647], [-8.771, 10.832, 7.665], [-6.567, 9.326, 7.606], [-2.173, 9.242, 7.668], [-10.941, 9.251, 7.679], [-2.176, 3.029, 7.699], [-8.728, 6.293, 9.693], [-4.37, 6.23, 9.655], [4.338, 6.186, 9.857], [-0.009, 6.095, 9.854], [-2.167, 7.675, 9.868], [-6.513, 7.77, 9.77], [-10.949, 7.709, 9.904], [-2.238, 1.502, 9.943], [-8.633, 4.757, 11.842], [-4.471, 4.702, 11.791], [0.023, 4.463, 11.984], [-8.726, 10.714, 11.961], [-2.203, 9.218, 12.06], [-6.473, 9.285, 11.969], [-2.324, 3.076, 12.139], [-10.874, 9.09, 12.22], [-7.943, 6.605, 14.055], [-5.167, 6.303, 13.938], [-10.91, 7.309, 14.29], [-2.798, 1.614, 14.348], [-1.067, 8.051, 14.312], [2.494, 5.574, 15.235], [0.119, 5.741, 14.302], [-3.642, 8.292, 14.348], [-10.006, 4.907, 14.124], [-8.162, 11.572, 14.425], [-6.336, 8.567, 14.39], [-0.304, 1.384, 15.268], [-9.253, 9.184, 14.543], [-3.926, 3.946, 14.488], [-2.458, 5.997, 14.701], [-1.317, 3.635, 14.643], [-6.623, 4.252, 14.559], [1.221, 3.413, 15.164], [-9.321, 6.125, 16.386], [-8.953, 10.509, 16.935], [0.424, 6.985, 16.742], [-5.101, 7.772, 16.597], [-3.688, 9.853, 16.595], [-1.117, 4.994, 16.881], [-6.602, 5.747, 16.65], [-11.836, 6.329, 17.36], [-3.89, 5.397, 16.778], [-10.39, 8.397, 17.163], [-6.43, 10.237, 16.412], [-2.521, 2.872, 16.96], [-5.182, 3.202, 16.72], [1.635, 4.603, 17.647], [-2.306, 7.412, 16.969], [3.056, 6.679, 17.724], [-7.79, 8.121, 16.585], [0.095, 2.58, 17.614], [-9.123, 9.134, 19.347], [-5.323, 6.377, 18.95], [-1.592, 3.742, 19.321], [-10.471, 6.969, 19.487], [-6.815, 4.367, 19.076], [-3.15, 1.759, 19.26], [-7.496, 11.037, 19.627], [-3.841, 8.452, 18.89], [-0.237, 5.894, 19.169], [1.101, 3.385, 19.876], [-7.936, 6.739, 18.875], [-4.22, 4.053, 19.057], [0.01, 1.02, 20.033], [-9.447, 4.628, 18.686], [-1.381, 8.298, 19.781], [2.296, 5.652, 20.012], [-6.403, 8.73, 19.369], [-2.789, 6.12, 19.453], [-10.542, 8.366, 21.615], [-6.299, 5.568, 21.675], [-2.738, 3.033, 21.611], [-11.258, 5.888, 22.137], [-3.237, 9.566, 21.388], [0.293, 7.049, 21.564], [-9.056, 10.617, 21.593], [-4.742, 7.477, 21.278], [-1.241, 5.016, 21.568], [-0.128, 2.703, 22.096], [-8.832, 5.715, 21.208], [-5.22, 3.242, 22.358], [2.827, 6.824, 22.244], [-5.78, 9.789, 21.826], [-2.235, 7.277, 22.204], [1.444, 4.664, 22.325], [-7.672, 8.044, 21.534], [-3.784, 5.318, 22.455]]}, "structure_relaxed_in_r2scan": {"lattice_angstrom": [[4.37, 6.18, 0.0], [-13.11, 6.18, 0.0], [-2.768, 3.342, 40.789]], "species": ["Zn", "Zn", "Zn", "Zn", "Zn", "Zn", "Zn", "Zn", "Zn", "Zn", "Zn", "Zn", "Zn", "Zn", "Zn", "Zn", "Zn", "Zn", "Zn", "Zn", "Zn", "Zn", "Zn", "Zn", "Zn", "Zn", "Zn", "Zn", "Zn", "Zn", "Zn", "Zn", "Zn", "Zn", "Zn", "Sb", "Al", "Zn", "Al", "Al", "Sb", "Sb", "Sb", "Sb", "Sb", "Sb", "Al", "Sb", "Al", "Al", "Al", "Al", "Al", "Al", "Sb", "Al", "Sb", "Sb", "Sb", "Al", "Al", "Al", "Al", "Sb", "Sb", "Sb", "Sb", "Al", "Al", "Al", "Al", "Sb", "Sb", "Sb", "Sb", "Al", "Al", "Al", "Al", "Sb", "Sb", "Sb", "Sb", "Al", "Al", "Al", "Al", "Sb", "Sb", "Sb", "Sb", "Al", "Al", "Al", "Al", "Sb", "Sb", "Sb", "Sb", "Al", "Al", "Al", "Al", "Sb", "Sb", "Sb", "Sb", "Sb", "Sb", "Sb", "Sb", "Al", "Al", "Al", "Al", "Al", "Al", "Al", "Al", "Sb", "Sb", "Sb", "Sb", "Sb", "Sb", "Sb", "Sb", "Al", "Al", "Al", "Al", "Zn", "Zn", "Zn", "Zn", "Zn", "Zn", "Zn", "Zn", "Zn", "Zn", "Zn", "Zn", "Zn", "Zn", "Zn", "Zn", "Zn", "Zn", "Zn", "Zn", "Zn", "Zn", "Zn", "Zn", "Zn", "Zn", "Zn", "Zn", "Zn", "Zn", "Zn", "Zn", "Zn", "Zn", "Zn", "Zn", "Zn", "Zn", "Zn", "Zn", "Zn", "Zn", "Zn", "Zn", "Zn", "Zn", "Zn", "Zn", "Zn", "Zn", "Zn", "Zn", "Zn", "Zn", "Zn", "Zn", "Zn", "Zn", "Zn", "Zn", "Zn", "Zn", "Zn", "Zn", "Zn", "Zn", "Zn", "Zn", "Zn", "Zn", "Zn", "Zn"], "cartesian_positions_angstrom": [[-8.56, 4.425, -16.957], [-9.314, 11.062, -16.926], [-6.315, 5.777, -17.282], [-5.798, 8.351, -16.909], [-1.234, 5.202, -17.183], [0.245, 7.289, -16.86], [-3.804, 5.473, -16.839], [-10.852, 8.936, -16.902], [-2.694, 3.265, -16.467], [-5.211, 3.376, -17.184], [1.34, 5.038, -16.202], [-2.356, 7.598, -16.739], [-9.779, 6.693, -16.386], [-1.66, 0.991, -16.085], [-12.259, 6.899, -16.104], [-6.774, 10.78, -16.459], [-8.346, 8.775, -16.231], [-0.171, 3.083, -15.997], [-5.391, 6.628, -14.996], [-6.781, 4.524, -15.032], [-0.503, 6.087, -14.684], [-3.986, 8.752, -15.052], [-7.88, 6.807, -14.715], [-2.965, 6.373, -14.431], [-3.395, 1.943, -14.313], [3.002, 5.478, -14.182], [-1.519, 8.523, -14.233], [-7.58, 11.266, -14.062], [-0.1, 1.711, -13.839], [-9.377, 4.86, -14.371], [-1.764, 3.953, -13.875], [-9.301, 9.274, -13.849], [-4.368, 4.335, -14.198], [-6.473, 8.958, -14.238], [0.904, 4.086, -13.743], [-10.886, 7.979, -12.097], [-4.36, 6.09, -12.108], [-8.651, 12.284, -11.967], [-8.842, 6.146, -12.19], [0.106, 6.042, -12.079], [-2.113, 1.549, -11.915], [-2.12, 7.567, -11.807], [-6.58, 7.629, -11.921], [-8.681, 10.839, -9.82], [-4.36, 4.601, -9.868], [-8.764, 4.649, -9.918], [-10.87, 9.315, -9.777], [0.066, 4.646, -9.781], [-6.578, 3.123, -9.802], [-2.132, 3.144, -9.752], [-6.547, 9.26, -9.797], [-8.703, 12.373, -7.638], [-4.354, 6.167, -7.671], [-8.724, 6.158, -7.68], [-10.884, 7.722, -7.64], [0.007, 6.211, -7.628], [-2.188, 7.739, -7.644], [-2.158, 1.54, -7.632], [-6.537, 7.706, -7.639], [-6.555, 9.27, -5.463], [-6.555, 3.09, -5.463], [-10.925, 9.27, -5.463], [-2.185, 3.09, -5.463], [-8.74, 4.635, -5.463], [-4.37, 4.635, -5.463], [-8.74, 10.816, -5.463], [0.0, 4.635, -5.463], [-8.74, 6.18, -3.278], [-4.37, 6.18, -3.278], [0.0, 0.0, -3.278], [0.0, 6.18, -3.278], [-6.555, 7.725, -3.278], [-2.185, 7.725, -3.278], [-10.925, 7.725, -3.278], [-2.185, 1.545, -3.278], [-6.555, 9.27, -1.092], [-6.555, 3.09, -1.092], [-10.925, 9.27, -1.092], [-2.185, 3.09, -1.092], [-8.74, 4.635, -1.092], [-4.37, 4.635, -1.092], [-8.74, 10.816, -1.092], [0.0, 4.635, -1.092], [-8.74, 6.18, 1.092], [-4.37, 6.18, 1.092], [0.0, 0.0, 1.092], [0.0, 6.18, 1.092], [-6.555, 7.725, 1.092], [-2.185, 7.725, 1.092], [-10.925, 7.725, 1.092], [-2.185, 1.545, 1.092], [-6.555, 9.27, 3.278], [-6.555, 3.09, 3.278], [2.185, 3.09, 3.278], [-2.185, 3.09, 3.278], [-8.74, 4.635, 3.278], [-4.37, 4.635, 3.278], [-8.74, 10.816, 3.278], [0.0, 4.635, 3.278], [-8.74, 6.18, 5.463], [-4.37, 6.18, 5.463], [0.0, 0.0, 5.463], [0.0, 6.18, 5.463], [-6.555, 7.725, 5.463], [-2.185, 7.725, 5.463], [-10.925, 7.725, 5.463], [-2.185, 1.545, 5.463], [-8.722, 4.634, 7.632], [-4.384, 4.588, 7.616], [-0.036, 4.613, 7.647], [-8.78, 10.825, 7.655], [-6.567, 9.322, 7.622], [-2.195, 9.226, 7.694], [-10.958, 9.265, 7.673], [-2.205, 3.043, 7.69], [-8.744, 6.32, 9.689], [-4.416, 6.21, 9.705], [4.317, 6.18, 9.839], [-0.038, 6.096, 9.853], [-2.211, 7.662, 9.908], [-6.529, 7.799, 9.804], [-10.98, 7.716, 9.881], [-2.264, 1.496, 9.907], [-8.674, 4.814, 11.856], [-4.56, 4.635, 11.835], [-0.002, 4.391, 11.939], [-8.781, 10.71, 11.946], [-2.331, 9.2, 12.124], [-6.488, 9.356, 12.005], [-2.372, 3.052, 12.113], [-10.874, 9.041, 12.234], [-7.861, 6.577, 14.121], [-5.071, 6.292, 14.022], [-10.955, 7.354, 14.447], [-2.774, 1.614, 14.299], [-0.97, 8.028, 14.495], [2.491, 5.597, 15.249], [0.157, 5.746, 14.222], [-3.541, 8.252, 14.432], [-10.056, 4.967, 14.153], [-8.21, 11.622, 14.369], [-6.267, 8.59, 14.402], [-0.344, 1.434, 15.268], [-9.302, 9.205, 14.682], [-3.856, 3.939, 14.604], [-2.389, 5.988, 14.743], [-1.316, 3.671, 14.591], [-6.482, 4.192, 14.617], [1.158, 3.485, 15.268], [-9.26, 6.159, 16.444], [-8.899, 10.565, 16.884], [0.466, 6.988, 16.795], [-5.046, 7.806, 16.596], [-3.633, 9.872, 16.58], [-1.061, 4.997, 16.854], [-6.568, 5.801, 16.56], [-11.814, 6.368, 17.331], [-3.836, 5.412, 16.783], [-10.371, 8.431, 17.106], [-6.366, 10.269, 16.454], [-2.454, 2.86, 16.881], [-5.127, 3.215, 16.801], [1.665, 4.631, 17.596], [-2.249, 7.419, 16.93], [3.074, 6.714, 17.642], [-7.742, 8.18, 16.639], [0.122, 2.601, 17.568], [-9.092, 9.189, 19.307], [-5.297, 6.419, 18.884], [-1.54, 3.782, 19.286], [-10.455, 7.04, 19.433], [-6.776, 4.42, 18.972], [-3.099, 1.806, 19.197], [-7.429, 11.078, 19.58], [-3.8, 8.502, 18.851], [-0.176, 5.914, 19.155], [1.162, 3.414, 19.78], [-7.904, 6.79, 18.851], [-4.159, 4.111, 19.076], [0.024, 1.066, 19.896], [-9.383, 4.676, 18.711], [-1.33, 8.326, 19.603], [2.369, 5.661, 19.898], [-6.376, 8.776, 19.183], [-2.755, 6.176, 19.406], [-10.421, 8.41, 21.536], [-6.21, 5.598, 21.551], [-2.625, 3.054, 21.527], [-11.197, 5.961, 22.06], [-3.172, 9.61, 21.275], [0.342, 7.107, 21.458], [-8.972, 10.668, 21.513], [-4.701, 7.528, 21.173], [-1.123, 5.023, 21.518], [-0.014, 2.686, 21.952], [-8.777, 5.779, 21.176], [-5.128, 3.272, 22.234], [2.898, 6.855, 22.107], [-5.744, 9.837, 21.692], [-2.158, 7.304, 22.041], [1.491, 4.706, 22.152], [-7.538, 8.034, 21.422], [-3.678, 5.342, 22.277]]}}, {"contact_face": "(0001)", "contact_strains_percent": [4.5, -4.0], "area_angstrom2": 108.0, "formula": "Al46Sb48Zn125", "electron_barrier_eV": 1.01, "hole_barrier_eV": 0.56, "interface_energy_J_per_m2": 0.81, "rough_electron_barriers_at_the_semiconductors_upper_and_lower_faces_from_the_field_in_its_middle_eV": [1.06, 0.95], "k_mesh": [4, 2, 1], "largest_force_eV_per_angstrom": 0.041, "relaxation_settled": true, "thickest_mixed_layer_angstrom": 0.2, "contact_atoms": 125, "contact_atoms_over_3.6_angstrom_from_the_semiconductors": 95, "structure_from_the_learned_potential": {"lattice_angstrom": [[4.37, 6.18, 0.0], [-13.11, 6.18, 0.0], [2.656, -3.992, 43.119]], "species": ["Zn", "Zn", "Zn", "Zn", "Zn", "Zn", "Zn", "Zn", "Zn", "Zn", "Zn", "Zn", "Zn", "Zn", "Zn", "Zn", "Zn", "Zn", "Zn", "Zn", "Zn", "Zn", "Zn", "Zn", "Zn", "Zn", "Zn", "Zn", "Zn", "Zn", "Zn", "Zn", "Zn", "Zn", "Zn", "Sb", "Al", "Sb", "Al", "Al", "Sb", "Sb", "Sb", "Sb", "Al", "Sb", "Al", "Sb", "Al", "Al", "Al", "Al", "Sb", "Sb", "Al", "Al", "Sb", "Sb", "Al", "Al", "Al", "Al", "Sb", "Sb", "Sb", "Sb", "Al", "Al", "Al", "Al", "Sb", "Sb", "Sb", "Sb", "Al", "Al", "Al", "Al", "Sb", "Sb", "Sb", "Sb", "Al", "Al", "Al", "Al", "Sb", "Sb", "Sb", "Sb", "Al", "Al", "Al", "Al", "Sb", "Sb", "Sb", "Sb", "Al", "Al", "Al", "Al", "Sb", "Sb", "Sb", "Sb", "Sb", "Sb", "Sb", "Al", "Al", "Sb", "Al", "Al", "Al", "Al", "Al", "Sb", "Al", "Sb", "Sb", "Sb", "Sb", "Sb", "Sb", "Al", "Al", "Zn", "Sb", "Al", "Zn", "Zn", "Zn", "Zn", "Zn", "Zn", "Zn", "Zn", "Zn", "Zn", "Zn", "Zn", "Zn", "Zn", "Zn", "Zn", "Zn", "Zn", "Zn", "Zn", "Zn", "Zn", "Zn", "Zn", "Zn", "Zn", "Zn", "Zn", "Zn", "Zn", "Zn", "Zn", "Zn", "Zn", "Zn", "Zn", "Zn", "Zn", "Zn", "Zn", "Zn", "Zn", "Zn", "Zn", "Zn", "Zn", "Zn", "Zn", "Zn", "Zn", "Zn", "Zn", "Zn", "Zn", "Zn", "Zn", "Zn", "Zn", "Zn", "Zn", "Zn", "Zn", "Zn", "Zn", "Zn", "Zn", "Zn", "Zn", "Zn", "Zn", "Zn", "Zn", "Zn", "Zn", "Zn", "Zn", "Zn", "Zn", "Zn", "Zn", "Zn", "Zn", "Zn", "Zn", "Zn", "Zn", "Zn", "Zn", "Zn"], "cartesian_positions_angstrom": [[-4.62, 5.184, -16.716], [-9.885, 10.495, -16.879], [0.524, 4.674, -17.1], [-12.697, 6.302, -16.912], [-9.943, 5.871, -16.656], [-6.086, 3.082, -16.596], [-1.986, 4.83, -16.353], [-0.906, 2.569, -17.033], [-8.567, 8.008, -16.618], [-7.255, 5.494, -16.438], [-11.351, 8.491, -16.778], [-0.539, 6.905, -16.348], [-5.818, 7.526, -16.29], [-4.295, 9.526, -16.287], [-3.487, 2.846, -16.413], [2.096, 6.673, -16.558], [-7.102, 10.005, -16.556], [-3.166, 7.188, -16.302], [-9.929, 7.452, -14.528], [0.458, 1.646, -14.684], [3.546, 5.586, -14.527], [-8.747, 5.205, -14.319], [-2.1, 2.15, -14.331], [1.016, 5.851, -14.358], [-3.656, 4.496, -14.243], [-6.023, 5.628, -14.189], [-1.628, 5.979, -14.066], [-5.74, 9.234, -14.179], [-4.774, 2.226, -14.124], [-7.041, 11.562, -14.359], [-2.915, 9.399, -14.067], [-8.316, 9.355, -14.224], [2.179, 3.539, -14.021], [-0.375, 3.818, -13.648], [-4.335, 6.014, -12.267], [-6.508, 7.779, -12.12], [-8.768, 6.31, -12.08], [-2.271, 7.789, -12.004], [-8.732, 12.293, -12.076], [-0.084, 6.081, -11.897], [-11.016, 7.833, -11.868], [-2.24, 1.41, -11.777], [-4.356, 4.711, -9.945], [-8.719, 4.686, -9.917], [-6.478, 9.248, -9.865], [-8.678, 10.769, -9.872], [-6.512, 3.182, -9.803], [-0.073, 4.565, -9.733], [-2.287, 3.085, -9.706], [2.194, 3.161, -9.697], [-4.369, 6.158, -7.682], [-8.713, 6.169, -7.667], [-6.532, 7.728, -7.667], [-2.209, 7.751, -7.666], [-8.722, 12.33, -7.671], [-0.042, 6.201, -7.61], [-2.19, 1.488, -7.6], [-10.91, 7.696, -7.617], [-6.555, 9.27, -5.463], [-6.555, 3.09, -5.463], [-10.925, 9.27, -5.463], [-2.185, 3.09, -5.463], [-8.74, 4.635, -5.463], [-4.37, 4.635, -5.463], [-8.74, 10.816, -5.463], [0.0, 4.635, -5.463], [-8.74, 6.18, -3.278], [-4.37, 6.18, -3.278], [0.0, 0.0, -3.278], [0.0, 6.18, -3.278], [-6.555, 7.725, -3.278], [-2.185, 7.725, -3.278], [-10.925, 7.725, -3.278], [-2.185, 1.545, -3.278], [-6.555, 9.27, -1.092], [-6.555, 3.09, -1.092], [-10.925, 9.27, -1.092], [-2.185, 3.09, -1.092], [-8.74, 4.635, -1.092], [-4.37, 4.635, -1.092], [-8.74, 10.816, -1.092], [0.0, 4.635, -1.092], [-8.74, 6.18, 1.092], [-4.37, 6.18, 1.092], [0.0, 0.0, 1.092], [0.0, 6.18, 1.092], [-6.555, 7.725, 1.092], [-2.185, 7.725, 1.092], [-10.925, 7.725, 1.092], [-2.185, 1.545, 1.092], [-6.555, 9.27, 3.278], [-6.555, 3.09, 3.278], [2.185, 3.09, 3.278], [-2.185, 3.09, 3.278], [-8.74, 4.635, 3.278], [-4.37, 4.635, 3.278], [-8.74, 10.816, 3.278], [0.0, 4.635, 3.278], [-8.74, 6.18, 5.463], [-4.37, 6.18, 5.463], [0.0, 0.0, 5.463], [0.0, 6.18, 5.463], [-6.555, 7.725, 5.463], [-2.185, 7.725, 5.463], [-10.925, 7.725, 5.463], [-2.185, 1.545, 5.463], [-8.737, 4.615, 7.641], [-0.001, 4.615, 7.625], [-4.398, 4.641, 7.646], [-2.194, 9.249, 7.669], [-2.206, 3.104, 7.64], [-8.71, 10.794, 7.636], [-6.546, 9.232, 7.695], [-10.909, 9.269, 7.641], [0.006, 6.22, 9.744], [-4.419, 6.205, 9.81], [-8.757, 6.191, 9.788], [-2.211, 7.694, 9.884], [-13.053, 6.192, 9.78], [-6.598, 7.748, 9.968], [-2.146, 1.49, 9.777], [-10.893, 7.75, 9.824], [-0.01, 4.608, 11.876], [-8.794, 4.617, 11.939], [-4.302, 4.466, 11.814], [-2.084, 2.903, 12.037], [-2.242, 9.235, 12.084], [-10.8, 9.305, 11.898], [-8.788, 11.083, 12.105], [-6.707, 9.349, 12.179], [0.361, 7.255, 14.446], [-2.259, 7.554, 14.207], [-11.636, 6.132, 14.106], [3.009, 7.038, 13.869], [-7.342, 8.049, 14.406], [-9.919, 8.361, 14.149], [-8.8, 6.016, 14.228], [0.655, 2.407, 13.767], [-4.766, 7.773, 14.917], [-5.202, 3.434, 14.352], [-6.24, 5.74, 15.03], [-2.56, 3.106, 14.601], [1.64, 4.906, 14.025], [-3.747, 5.575, 14.164], [-1.187, 5.232, 14.359], [-3.312, 9.845, 14.948], [-5.947, 10.12, 14.697], [-13.018, 7.479, 16.072], [-8.834, 9.164, 16.488], [-10.036, 11.582, 16.068], [-7.464, 11.248, 16.608], [-0.996, 8.143, 16.774], [-3.951, 4.183, 16.562], [-7.702, 6.786, 17.033], [-4.758, 10.898, 16.984], [-4.998, 6.41, 17.394], [-1.161, 3.739, 16.607], [0.231, 5.796, 16.601], [-10.328, 7.101, 16.569], [1.727, 7.856, 16.813], [-6.492, 4.371, 17.411], [-11.488, 9.517, 16.126], [-2.413, 6.078, 17.437], [-3.521, 8.451, 17.324], [-6.231, 8.822, 17.028], [1.916, 4.641, 18.46], [3.392, 6.686, 18.524], [0.738, 7.018, 19.124], [-1.732, 7.281, 19.891], [-4.44, 7.576, 19.68], [0.482, 2.564, 18.431], [-2.142, 2.869, 19.169], [-4.744, 3.204, 19.071], [-3.032, 9.671, 19.753], [-5.803, 10.082, 19.326], [-8.521, 10.45, 18.885], [-0.688, 4.922, 19.025], [-3.218, 5.117, 19.933], [-5.918, 5.531, 19.77], [-8.675, 5.936, 19.347], [-11.419, 6.344, 18.914], [-7.251, 8.012, 19.34], [-10.046, 8.464, 18.96], [0.609, 5.547, 21.273], [2.148, 7.546, 21.665], [-0.4, 7.813, 22.168], [-3.216, 8.278, 21.971], [-6.078, 8.743, 21.629], [-0.851, 3.5, 21.341], [-3.328, 3.688, 22.19], [-5.951, 4.005, 21.993], [-4.684, 10.842, 21.657], [-7.418, 11.237, 21.362], [3.098, 5.262, 20.856], [-1.949, 5.815, 22.176], [-4.663, 6.18, 21.985], [-7.498, 6.654, 21.657], [-10.293, 7.091, 21.264], [0.234, 1.268, 20.852], [-8.819, 9.147, 21.299], [1.686, 3.249, 21.9], [2.359, 4.378, 24.426], [3.728, 6.464, 23.532], [1.186, 6.697, 24.174], [-1.411, 6.937, 24.474], [-4.156, 7.378, 24.209], [0.827, 2.273, 24.465], [-1.721, 2.621, 24.208], [-4.488, 2.965, 24.462], [-2.898, 9.578, 24.228], [-5.575, 9.929, 23.928], [-8.278, 10.3, 23.758], [-0.147, 4.562, 23.712], [-2.908, 4.946, 24.534], [-5.793, 5.458, 24.216], [-8.532, 5.852, 23.938], [-11.213, 6.203, 23.694], [-7.082, 7.923, 23.934], [-9.75, 8.261, 23.66]]}, "structure_relaxed_in_r2scan": {"lattice_angstrom": [[4.37, 6.18, 0.0], [-13.11, 6.18, 0.0], [2.662, -3.961, 42.831]], "species": ["Zn", "Zn", "Zn", "Zn", "Zn", "Zn", "Zn", "Zn", "Zn", "Zn", "Zn", "Zn", "Zn", "Zn", "Zn", "Zn", "Zn", "Zn", "Zn", "Zn", "Zn", "Zn", "Zn", "Zn", "Zn", "Zn", "Zn", "Zn", "Zn", "Zn", "Zn", "Zn", "Zn", "Zn", "Zn", "Sb", "Al", "Sb", "Al", "Al", "Sb", "Sb", "Sb", "Sb", "Al", "Sb", "Al", "Sb", "Al", "Al", "Al", "Al", "Sb", "Sb", "Al", "Al", "Sb", "Sb", "Al", "Al", "Al", "Al", "Sb", "Sb", "Sb", "Sb", "Al", "Al", "Al", "Al", "Sb", "Sb", "Sb", "Sb", "Al", "Al", "Al", "Al", "Sb", "Sb", "Sb", "Sb", "Al", "Al", "Al", "Al", "Sb", "Sb", "Sb", "Sb", "Al", "Al", "Al", "Al", "Sb", "Sb", "Sb", "Sb", "Al", "Al", "Al", "Al", "Sb", "Sb", "Sb", "Sb", "Sb", "Sb", "Sb", "Al", "Al", "Sb", "Al", "Al", "Al", "Al", "Al", "Sb", "Al", "Sb", "Sb", "Sb", "Sb", "Sb", "Sb", "Al", "Al", "Zn", "Sb", "Al", "Zn", "Zn", "Zn", "Zn", "Zn", "Zn", "Zn", "Zn", "Zn", "Zn", "Zn", "Zn", "Zn", "Zn", "Zn", "Zn", "Zn", "Zn", "Zn", "Zn", "Zn", "Zn", "Zn", "Zn", "Zn", "Zn", "Zn", "Zn", "Zn", "Zn", "Zn", "Zn", "Zn", "Zn", "Zn", "Zn", "Zn", "Zn", "Zn", "Zn", "Zn", "Zn", "Zn", "Zn", "Zn", "Zn", "Zn", "Zn", "Zn", "Zn", "Zn", "Zn", "Zn", "Zn", "Zn", "Zn", "Zn", "Zn", "Zn", "Zn", "Zn", "Zn", "Zn", "Zn", "Zn", "Zn", "Zn", "Zn", "Zn", "Zn", "Zn", "Zn", "Zn", "Zn", "Zn", "Zn", "Zn", "Zn", "Zn", "Zn", "Zn", "Zn", "Zn", "Zn", "Zn", "Zn", "Zn", "Zn", "Zn"], "cartesian_positions_angstrom": [[-4.63, 5.208, -16.621], [-9.802, 10.394, -16.629], [0.562, 4.598, -16.792], [-12.688, 6.249, -16.67], [-9.946, 5.842, -16.579], [-6.112, 3.133, -16.522], [-2.047, 4.87, -16.494], [-0.877, 2.557, -16.676], [-8.452, 7.893, -16.472], [-7.271, 5.512, -16.531], [-11.288, 8.402, -16.572], [-0.556, 6.926, -16.379], [-5.818, 7.531, -16.468], [-4.405, 9.612, -16.417], [-3.484, 2.86, -16.416], [2.07, 6.652, -16.698], [-7.056, 9.956, -16.51], [-3.21, 7.253, -16.401], [-9.88, 7.398, -14.438], [0.474, 1.599, -14.499], [3.477, 5.606, -14.427], [-8.648, 5.163, -14.294], [-2.141, 1.96, -14.293], [0.958, 5.868, -14.432], [-3.43, 4.347, -14.124], [-5.915, 5.087, -14.218], [-1.665, 6.077, -14.165], [-5.798, 9.276, -14.131], [-4.853, 2.264, -14.199], [-7.073, 11.535, -14.346], [-3.125, 9.126, -14.203], [-8.392, 9.385, -14.258], [2.114, 3.535, -14.055], [-0.557, 3.859, -13.825], [-4.363, 5.972, -12.299], [-6.438, 7.73, -12.106], [-8.722, 6.365, -12.082], [-2.287, 7.787, -12.02], [-8.726, 12.345, -12.034], [-0.125, 6.043, -11.963], [-10.996, 7.858, -11.836], [-2.289, 1.349, -11.704], [-4.342, 4.719, -9.93], [-8.72, 4.715, -9.923], [-6.453, 9.236, -9.885], [-8.645, 10.786, -9.853], [-6.509, 3.207, -9.813], [-0.099, 4.583, -9.746], [-2.291, 3.076, -9.688], [2.195, 3.233, -9.692], [-4.369, 6.167, -7.678], [-8.709, 6.184, -7.67], [-6.526, 7.74, -7.663], [-2.211, 7.764, -7.673], [-8.711, 12.346, -7.665], [-0.05, 6.2, -7.621], [-2.192, 1.483, -7.586], [-10.904, 7.725, -7.632], [-6.555, 9.27, -5.463], [-6.555, 3.09, -5.463], [-10.925, 9.27, -5.463], [-2.185, 3.09, -5.463], [-8.74, 4.635, -5.463], [-4.37, 4.635, -5.463], [-8.74, 10.816, -5.463], [0.0, 4.635, -5.463], [-8.74, 6.18, -3.278], [-4.37, 6.18, -3.278], [0.0, 0.0, -3.278], [0.0, 6.18, -3.278], [-6.555, 7.725, -3.278], [-2.185, 7.725, -3.278], [-10.925, 7.725, -3.278], [-2.185, 1.545, -3.278], [-6.555, 9.27, -1.092], [-6.555, 3.09, -1.092], [-10.925, 9.27, -1.092], [-2.185, 3.09, -1.092], [-8.74, 4.635, -1.092], [-4.37, 4.635, -1.092], [-8.74, 10.816, -1.092], [0.0, 4.635, -1.092], [-8.74, 6.18, 1.092], [-4.37, 6.18, 1.092], [0.0, 0.0, 1.092], [0.0, 6.18, 1.092], [-6.555, 7.725, 1.092], [-2.185, 7.725, 1.092], [-10.925, 7.725, 1.092], [-2.185, 1.545, 1.092], [-6.555, 9.27, 3.278], [-6.555, 3.09, 3.278], [2.185, 3.09, 3.278], [-2.185, 3.09, 3.278], [-8.74, 4.635, 3.278], [-4.37, 4.635, 3.278], [-8.74, 10.816, 3.278], [0.0, 4.635, 3.278], [-8.74, 6.18, 5.463], [-4.37, 6.18, 5.463], [0.0, 0.0, 5.463], [0.0, 6.18, 5.463], [-6.555, 7.725, 5.463], [-2.185, 7.725, 5.463], [-10.925, 7.725, 5.463], [-2.185, 1.545, 5.463], [-8.731, 4.611, 7.638], [0.016, 4.616, 7.629], [-4.371, 4.626, 7.646], [-2.183, 9.247, 7.676], [-2.18, 3.084, 7.662], [-8.707, 10.798, 7.642], [-6.541, 9.23, 7.697], [-10.894, 9.258, 7.655], [0.039, 6.22, 9.752], [-4.375, 6.17, 9.826], [-8.745, 6.181, 9.794], [-2.184, 7.696, 9.886], [-13.028, 6.164, 9.82], [-6.559, 7.706, 9.942], [-2.114, 1.492, 9.818], [-10.879, 7.752, 9.843], [0.002, 4.583, 11.878], [-8.765, 4.589, 11.952], [-4.288, 4.438, 11.871], [-2.06, 2.898, 12.101], [-2.205, 9.211, 12.121], [-10.794, 9.284, 11.964], [-8.714, 10.972, 12.117], [-6.639, 9.28, 12.154], [0.28, 7.384, 14.641], [-2.303, 7.632, 14.235], [-11.851, 6.191, 14.105], [2.898, 7.149, 13.955], [-7.359, 8.083, 14.454], [-10.004, 8.277, 14.181], [-8.769, 6.009, 14.238], [0.594, 2.496, 13.827], [-4.754, 7.805, 15.023], [-5.242, 3.516, 14.554], [-6.258, 5.795, 15.107], [-2.616, 3.26, 14.671], [1.436, 5.102, 14.117], [-3.759, 5.621, 14.223], [-1.201, 5.312, 14.37], [-3.34, 9.902, 15.077], [-5.967, 10.172, 14.724], [-13.097, 7.56, 16.142], [-8.957, 9.255, 16.438], [-10.115, 11.657, 16.102], [-7.56, 11.314, 16.571], [-0.974, 8.21, 16.957], [-3.918, 4.136, 16.839], [-7.828, 6.878, 17.011], [-4.882, 11.002, 16.978], [-5.05, 6.48, 17.378], [-1.125, 3.74, 16.669], [0.268, 5.814, 16.691], [-10.476, 7.207, 16.607], [1.776, 7.86, 16.852], [-6.558, 4.442, 17.417], [-11.593, 9.609, 16.121], [-2.385, 6.129, 17.013], [-3.626, 8.543, 17.352], [-6.347, 8.904, 17.038], [2.018, 4.565, 18.5], [3.499, 6.62, 18.56], [0.864, 6.918, 19.197], [-1.832, 7.286, 19.401], [-4.528, 7.64, 19.692], [0.575, 2.524, 18.522], [-2.042, 2.82, 19.224], [-4.731, 3.159, 19.311], [-3.051, 9.685, 19.71], [-5.745, 10.054, 19.352], [-8.422, 10.395, 18.923], [-0.635, 4.891, 19.069], [-3.296, 5.219, 19.388], [-5.977, 5.573, 19.732], [-8.638, 5.911, 19.328], [-11.32, 6.276, 18.913], [-7.227, 8.001, 19.358], [-9.919, 8.385, 18.954], [0.691, 5.493, 21.514], [2.176, 7.537, 21.581], [-0.443, 7.85, 21.656], [-3.151, 8.22, 21.868], [-6.11, 8.782, 21.656], [-0.746, 3.438, 21.522], [-3.358, 3.724, 21.615], [-6.04, 4.075, 21.912], [-4.659, 10.829, 21.676], [-7.384, 11.224, 21.39], [3.136, 5.242, 20.876], [-1.907, 5.788, 21.691], [-4.593, 6.146, 21.855], [-7.53, 6.686, 21.669], [-10.244, 7.05, 21.281], [0.296, 1.217, 20.877], [-8.776, 9.133, 21.3], [1.793, 3.186, 21.715], [2.278, 4.428, 24.15], [3.712, 6.47, 23.637], [1.078, 6.765, 23.974], [-1.571, 7.093, 23.993], [-4.291, 7.466, 24.09], [0.788, 2.342, 24.132], [-1.819, 2.654, 23.93], [-4.501, 2.998, 24.012], [-2.876, 9.573, 24.134], [-5.565, 9.936, 23.952], [-8.251, 10.298, 23.778], [-0.364, 4.7, 23.933], [-3.019, 5.027, 24.038], [-5.767, 5.438, 24.133], [-8.486, 5.827, 23.963], [-11.174, 6.179, 23.744], [-7.037, 7.894, 23.915], [-9.713, 8.247, 23.68]]}}], "notes_on_the_results": {"notes": ["the learned potential has this contact's own cell up to 12% from r²SCAN's, so its choice of cells, and the strain energy that the interface energy rests on, are less sure"]}, "run_times": ["structure search with the learned potential PET-MAD, 3 runs (203 to 232 atoms): 1,081 to 1,452 s each on 16 vCPUs (AMD EPYC).", "r²SCAN relaxation in our DFT code, 3 runs (203 to 232 atoms): 205 to 1,282 s each on 60 vCPUs (Intel Xeon).", "r²SCAN single point in our DFT code (232 atoms): 1,791 s on 60 vCPUs (Intel Xeon).", "r²SCAN single point in our DFT code, 2 runs (203 to 219 atoms): 136 to 164 s each on 60 vCPUs (AMD EPYC, Intel Xeon)."]}